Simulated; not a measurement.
{"step": "SiCl2* → SiCl* + Cl*", "covered_by": "Cl*, 6 in the cell, or 4.4 a nm²", "face": "Mo₃Si(110)", "about": "Part of a network of reactions for the thermal atomic layer deposition of Mo3Si on itself. The slab was cut from the crystal at rev-vdW-DF2's lattice (a = 4.891 Å), and is 6.7 Å thick, with its lowest 44% of atoms held and Si outermost. In rev-vdW-DF2 it had the lowest surface energy of 15 endings of 5 low-index faces that aren't polar, each in its smallest cell, at chemical potentials midway between those of the film's equilibria with its two neighbouring solids. In rev-vdW-DF2's tests of this slab with Cl, CO and an adatom, a finer k-mesh than the energies' moved an energy of adsorption by up to 0.008 eV (0.5%), a wider cell (where the site was the same) by 0.005 eV (0.3%), and more held layers by 0.05 eV (3.1%), where the percentages are of those energies' mean size.", "method": "Plane-wave PAW DFT in our DFT code. rev-vdW-DF2 made the structures and vibrations, from starts that learned potentials proposed, and r²SCAN+rVV10, optB88-vdW and RPBE are single points on those structures. optB88-vdW is close kin to rev-vdW-DF2, so their agreement shows little. RPBE has no dispersion, so it binds large fragments too weakly, to the slab and to each other. A star marks what is adsorbed. Energies are electronic, with no zero-point energy unless they say so. PET-MAD ran with D3 dispersion. The slab is Mo48Si24, with its lowest 32 atoms held, in a cell of 1.35 nm² by 22.5 Å, with a dipole correction. Its k-mesh is 2×2 shifted for structures and 3×3 shifted for energies, which are extrapolated from a Gaussian smearing of 0.2 eV. Each energy had a search for lower electronic states. rev-vdW-DF2's also tested for a magnet, and the other methods have spin only where it found one. In a bond or a structure the slab's atoms are marked (s) and the layer's (l), and z is from the slab's highest atom under the layer alone. Atoms count as bonded within 1.22 times the sum of their covalent radii plus 0.1 Å, and hollows of different stacking aren't told apart. Wavenumbers are with the slab held still, so by the reduced mass the stretch of a bond to one of its atoms is too low, by up to about half where that atom is much the lighter. The layer is held still too, so the stretch of a heavy atom's bond to one of its light atoms can be several times too low. The layer's copies are spectators, and whatever the equation names is added to them. Every structure has that same count, which stay whole on the slab but are arranged anew, and its energy is taken against the layer alone, as its own search arranged it, which needn't be the lowest way. What is added can squeeze the spectators into the rest of a small cell, which can cost more than on a wide face at this coverage. Only a metal atom that is added, bare or in a complex, may bond to spectators, and not if one of its ligands is their like. Any other bond to one counts as another species, and so as another step. Whether such a layer would form, or last at a process's temperature, isn't tested here. Each reactant and product is at its lowest found, in a cell of its own with the whole layer.", "the_layer_alone_in_rev-vdW-DF2": {"copies_by_their_bonds": {"Cl to 1 Mo and 1 Si": 6}}, "search": "The learned potential PET-MAD began 18 scans and 40 guesses with the bonds half made, tried tops in 64 further arrangements of the spectators, and refined the lowest. DFT tried 3 of its lowest paths, and a lower one may exist. Moves between sites, of the spectators too, are taken to be faster than the step.", "known_errors": ["Against 15 barriers of small molecules on Ru, Rh, Ir and NiAl, derived from measurements (three are those of functionals that match molecular beams, one of them RPBE), the mean absolute error was 0.41 eV (46% of the mean size) in rev-vdW-DF2, 0.50 (55%) in r²SCAN+rVV10, 0.35 (39%) in optB88-vdW and 0.16 (18%) in RPBE. On average rev-vdW-DF2 put the 7 from the gas 0.56 eV (77%) too low, the 5 splittings on the surface 0.29 eV (31%) too low and the 3 recombinations 0.28 eV (22%) too high. In rev-vdW-DF2, 29 differences between them of over 0.2 eV (0.87 on average) were 58% off, and 86% had the right sign. So rev-vdW-DF2 missed our pass mark (0.2 eV and 25%, with differences under 50% off and 85% right in sign). RPBE met it. Trends between faces are barely tested. No measured case had a halogen, a precursor or a large ligand, or was on Mo or a silicide.", "That check is of clean faces. Among spectators only two values were checked, water's binding among O on Ru and CO's barrier to burning among O on Rh (with 0.44 of a layer, against the measured 0.5), and the mean absolute error was 0.18 eV (20% of the mean size) in rev-vdW-DF2, 0.33 (37%) in r²SCAN+rVV10, 0.18 (21%) in optB88-vdW and 0.27 (30%) in RPBE. These are too few for a pass.", "A lower arrangement may exist. A fragment that is no step's reactant has seldom had such a start.", "Of 161 random states and tops on covered faces, a search twice as long from another seed found one lower by over 0.1 eV for 29 (18%), by 1.12 eV at most, and only a higher one for 25. It found one for 1 of the 2 that had none.", "In 14 random cases with no spin in the narrower cells, VASP's r²SCAN+rVV10 gave the saddles' heights over their two ends within 0.008 eV of this program's on average (1.0% of their mean size), and 0.04 eV at worst."], "outcome": "The top is a saddle that was converged on DFT's forces, with a negative curvature along its mode. DFT relaxations from its two sides gave the structures before and after it. Those could stop at 0.05 eV/Å, so either may be a shelf and no true minimum.", "top_above_the_reactants_eV": {"covered": {"rev-vdW-DF2": 0.48, "r²SCAN+rVV10": 0.54, "optB88-vdW": 0.49, "RPBE": 0.57, "range": "0.09 eV, 17% of their mean size (0.06 eV without RPBE)"}, "clean": {"rev-vdW-DF2": 0.42, "r²SCAN+rVV10": 0.46, "optB88-vdW": 0.44, "RPBE": 0.31}}, "top_above_the_free_molecule_eV": {"covered": {"rev-vdW-DF2": -2.06, "r²SCAN+rVV10": -2.36, "optB88-vdW": -2.02, "RPBE": -1.06, "range": "1.30 eV, 69% of their mean size (0.34 eV without RPBE)", "signs": "agree"}, "clean": {"rev-vdW-DF2": -1.96, "r²SCAN+rVV10": -2.21, "optB88-vdW": -1.89, "RPBE": -1.35}}, "top_above_the_products_eV": {"covered": {"rev-vdW-DF2": 0.55, "r²SCAN+rVV10": 0.65, "optB88-vdW": 0.53, "RPBE": 0.64, "range": "0.12 eV, 20% of their mean size (0.12 eV without RPBE)"}, "clean": {"rev-vdW-DF2": 0.41, "r²SCAN+rVV10": 0.48, "optB88-vdW": 0.39, "RPBE": 0.33}}, "reaction_energy_eV": {"covered": {"rev-vdW-DF2": -0.07, "r²SCAN+rVV10": -0.11, "optB88-vdW": -0.04, "RPBE": -0.07, "range": "0.07 eV, of values near zero (0.07 eV without RPBE)", "signs": "agree"}, "clean": {"rev-vdW-DF2": 0.01, "r²SCAN+rVV10": -0.02, "optB88-vdW": 0.05, "RPBE": -0.03}}, "rise_of_the_top_from_the_clean_face_eV": {"rev-vdW-DF2": -0.09, "r²SCAN+rVV10": -0.14, "optB88-vdW": -0.13, "RPBE": 0.29, "range": "0.43 eV, 265% of their mean size (0.05 eV without RPBE)", "signs": "differ, but only by RPBE's"}, "rates": {"about": "By transition-state theory, at kT/h over the highest in free energy of the top and the two sides, with no tunnelling, diffusion or count of equivalent paths. Where two fragments meet, a constant is per site, and is to be multiplied by both coverages. The adsorbate's atoms vibrate harmonically on a rigid slab, with imaginary modes and those under 50 cm⁻¹ raised to that, which understates the entropy of what is loosely bound. They leave out the layer's own vibrations and the entropy of its arrangements.", "°C": [200, 300, 400], "forward": {"rev-vdW-DF2_zero_point_change_to_the_top_eV": -0.02, "rev-vdW-DF2_prefactor_over_the_top_at_300_°C_per_s": "8.0e+12", "log10_rate_constant_per_s": {"rev-vdW-DF2": [7.9, 8.8, 9.4], "r²SCAN+rVV10": [7.3, 8.3, 9.0], "optB88-vdW": [7.8, 8.7, 9.4], "RPBE": [7.0, 8.1, 8.8], "range": [0.9, 0.7, 0.6], "range_without_RPBE": [0.6, 0.5, 0.4]}}, "backward": {"rev-vdW-DF2_zero_point_change_to_the_top_eV": -0.01, "rev-vdW-DF2_prefactor_over_the_top_at_300_°C_per_s": "3.0e+12", "log10_rate_constant_per_s": {"rev-vdW-DF2": [6.7, 7.7, 8.4], "r²SCAN+rVV10": [5.6, 6.8, 7.7], "optB88-vdW": [6.9, 7.9, 8.6], "RPBE": [5.7, 6.9, 7.8], "range": [1.3, 1.1, 0.9], "range_without_RPBE": [1.3, 1.1, 0.9]}}, "from_the_gas": {"about": "Of an ideal gas that is trapped at every collision, and then either leaves or takes this step, on 15 sites a nm². It assumes a free way to where the path begins, which may be a ready hole in the layer, so the real chance may be orders of magnitude lower.", "collisions_per_site_and_s_at_10_Pa": [8100.0, 7400.0, 6800.0], "log10_chance_per_collision_if_the_way_in_is_free": {"rev-vdW-DF2": [0.0, 0.0, 0.0], "r²SCAN+rVV10": [0.0, 0.0, 0.0], "optB88-vdW": [0.0, 0.0, 0.0], "RPBE": [0.0, 0.0, 0.0], "range": [0.0, 0.0, 0.0], "range_without_RPBE": [0.0, 0.0, 0.0]}}}, "in_rev-vdW-DF2": {"apart": {"SiCl2*": "Cl to 1 Mo; Si to 2 Mo and 1 Si", "Cl*": "Cl to 1 Mo", "SiCl*": "Si to 2 Mo and 2 Si"}, "along_the_path": {"before": {"eV_against_the_top_on_the_structures_mesh": -0.47, "parting_Si2–Cl3_Å": 2.21, "bonded": "Si to 2 Mo and 1 Si; Cl to 1 Mo"}, "top": {"eV_against_the_top_on_the_structures_mesh": 0.0, "parting_Si2–Cl3_Å": 3.26, "bonded": "Si to 2 Mo and 1 Si; Cl to 1 Mo"}, "after": {"eV_against_the_top_on_the_structures_mesh": -0.07, "parting_Si2–Cl3_Å": 3.78, "bonded": "Si to 2 Mo and 2 Si; Cl to 1 Mo"}}, "at_the_top": {"bonds_to_the_slab_Å": {"Si2–Si(s)": [2.33], "Si2–Mo(s)": [2.37, 2.93], "Cl3–Mo(s)": [2.43]}, "own_bonds_Å": {"Cl1–Si2": 2.04}, "bader_charge_e": -0.56, "bader_charges_e": {"Cl1": -0.7, "Si2": 0.71, "Cl3": -0.57}, "work_function_eV": {"the_layer_alone": 5.11, "with_it": 5.16}, "wavenumbers_cm-1": "72i 63 75 83 105 211 249 254 592", "to_the_nearest_spectators_Å": ["Si2–Cl(l) 3.46", "Si2–Cl(l) 3.75", "Cl3–Cl(l) 3.76"], "structure_Å": "Cl1 0.00 0.00 3.41; Si2 0.48 -0.15 1.43; Cl3 2.36 -2.76 1.96; Mo(s) -1.60 0.19 -0.60; Mo(s) 1.60 0.53 -0.55; Si(s) -0.08 -1.87 -0.02; Mo(s) 2.37 -2.66 -0.47; Cl(l) -2.94 0.33 1.67; Cl(l) -1.20 3.19 1.71; Cl(l) 5.12 -5.30 1.69"}}, "doubts": ["The barrier to getting through the layer from the gas has no estimate here, and may be what limits this step."], "run_times": ["a search for a fragment's layers with the learned potential PET-MAD (92 atoms): 3,029 s on 16 vCPUs (AMD EPYC).", "anneals by molecular dynamics, and relaxations with a learned potential, and not DFT (78 atoms): 100 s on one shared H100.", "relaxations with a learned potential, and not DFT (78 atoms): 1 s on one shared H100.", "rev-vdW-DF2 relaxation of a slab in our DFT code, 4 runs (78 atoms): 60 to 77 s each on 16 vCPUs (AMD EPYC).", "rev-vdW-DF2 single point on a slab in our DFT code, with a search for lower electronic states, 3 runs (78 to 81 atoms): 28 to 267 s each on 16 vCPUs (AMD EPYC).", "a search for a fragment's poses with the learned potential PET-MAD (75 atoms): 285 s on 16 vCPUs (AMD EPYC).", "a search for a step's saddles with the learned potential PET-MAD, 2 runs (75 to 81 atoms): 618 to 631 s each on 16 vCPUs (AMD EPYC, Intel Xeon).", "a search for a fragment's poses among spectators with the learned potential PET-MAD (81 atoms): 253 s on 16 vCPUs (AMD EPYC).", "rev-vdW-DF2 search for a saddle and its ends in our DFT code, with the learned potential PET-MAD choosing the steps (81 atoms): 1,859 s on 16 vCPUs (Intel Xeon).", "r²SCAN+rVV10 single point on a slab in our DFT code, with a search for lower electronic states, 2 runs (78 to 81 atoms): 134 to 181 s each on 16 vCPUs (AMD EPYC).", "optB88-vdW single point on a slab in our DFT code, with a search for lower electronic states, 2 runs (78 to 81 atoms): 61 to 160 s each on 16 vCPUs (AMD EPYC, Intel Xeon).", "RPBE single point on a slab in our DFT code, with a search for lower electronic states, 2 runs (78 to 81 atoms): 48 to 54 s each on 16 vCPUs (AMD EPYC).", "rev-vdW-DF2 force constants of an adsorbate by finite differences in our DFT code (81 atoms): 726 s on 16 vCPUs (Intel Xeon)."]}